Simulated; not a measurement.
{"formula": "TiMn2Pt8", "space_group": "C2/m", "property": "relaxed structure and formation energy", "method": {"name": "r²SCAN", "program": "our DFT code", "known_error": "On magnetic metals in our tests, it missed measured formation enthalpies by 0.08 eV per atom and volumes by 2% on average. Its competing phases and elements may have used any of our builds. Put on one zero, their energies agreed within 0.13 meV per atom in nine of ten, but about one magnetic run in fifty ended in another state."}, "notes": ["A learned potential took the relaxation's first steps, and DFT finished it. No distortion of lower symmetry was looked for, except any that an order of spins or orbitals brings, so the crystal may be unstable against one.", "The values with spin–orbit coupling rest on a further run, with no atom moved and the spins started along c. All the others leave it out. In our tests on six compounds, our DFT code and VASP differed by 0.01 eV per atom on average in the coupling's effect on the formation energy.", "The hull is built from a list of measured and predicted phases of these elements, in the same method. Most of those were relaxed by a learned potential and then loosely by DFT, which in a few left the potential's cell as it was.", "In our tests the cohesive energies of 22 transition metals missed by 0.4 eV per atom on average, and a compound carries its elements' errors in proportion.", "The states at the Fermi level are averaged over about 0.1 eV.", "A label such as Pt1 counts that element's sites, in the structure's order.", "The formation energy is relative to ω-Ti (lower in r²SCAN than its usual form), antiferromagnetic δ-Mn (lower in r²SCAN than its usual form) and fcc Pt.", "Our list of phases has no other structure of this formula, so none was compared.", "r²SCAN can give a metal moments that are too large, or that the real one lacks, and can choose the wrong order."], "structure": {"cell": {"a": 14.03, "b": 3.949, "c": 6.234, "beta": 106.46}, "sites": [["Ti", "2a", 0, 0, 0], ["Mn", "4i", 0.2753, 0, 0.3598], ["Pt", "4i", 0.094, 0, 0.4467], ["Pt", "4i", 0.1811, 0, 0.9187], ["Pt", "4i", 0.3641, 0, 0.8164], ["Pt", "4i", 0.453, 0, 0.2748]], "relaxed_in": "r²SCAN", "before_relaxation": {"source": "a calculated one from the Alexandria database", "space_group": "C2/m", "cell": {"a": 14.108, "b": 3.962, "c": 6.278, "beta": 106.61}, "sites": [["Ti", "2a", 0, 0, 0], ["Mn", "4i", 0.2756, 0, 0.3545], ["Pt", "4i", 0.0969, 0, 0.4493], ["Pt", "4i", 0.1808, 0, 0.9164], ["Pt", "4i", 0.3627, 0, 0.8144], ["Pt", "4i", 0.4546, 0, 0.2733]]}}, "values": {"formation_energy_eV_per_atom": -0.617, "energy_above_hull_meV_per_atom": 90, "cohesive_energy_eV_per_atom": 5.76, "band_gap_eV": 0.0, "states_at_fermi_level_per_eV_per_atom": 0.73, "unenhanced_sommerfeld_coefficient_mJ_per_K2_per_mol_of_atoms": 1.71, "density_g_per_cm3": 17.23, "volume_Å3_per_atom": 15.06, "magnetic_order": "antiferromagnetic", "kind_of_order_is_decided_in_this_method": true, "net_moment_μB_per_formula_unit": 0.0, "formation_energy_with_spin_orbit_eV_per_atom": -0.597, "band_gap_with_spin_orbit_eV": 0.0, "states_at_fermi_level_with_spin_orbit_per_eV_per_atom": 0.73, "dimensions_of_bonding": 3, "is_polar": false, "nearest_neighbours_Å": {"Mn–Pt": 2.69, "Ti–Pt": 2.72, "Pt–Pt": 2.74}, "neighbours": {"Ti": "12 Pt at 2.72 to 2.81 Å [cuboctahedron]", "Mn": "10 Pt at 2.69 to 2.81 Å and 2 Mn at 2.86 Å [cuboctahedron]", "Pt1": "1 Ti at 2.72 Å, 3 Mn (2 at 2.73 and 1 at 2.75 Å) and 8 Pt at 2.74 to 2.90 Å [cuboctahedron]", "Pt2": "3 Mn (1 at 2.69 and 2 at 2.81 Å), 1 Ti at 2.73 Å and 8 Pt at 2.75 to 2.85 Å [cuboctahedron]", "Pt3": "7 Pt at 2.74 to 2.81 Å, 2 Ti at 2.76 Å and 3 Mn (1 at 2.77 and 2 at 2.78 Å) [cuboctahedron]", "Pt4": "1 Mn at 2.69 Å, 9 Pt at 2.74 to 2.83 Å and 2 Ti at 2.81 Å [cuboctahedron]"}, "shortest_distances_of_other_pairs_Å": {"Ti–Mn": 3.88, "Ti–Ti": 3.95}, "lowest_mixture_of_other_formulas": [{"formula": "TiMnPt6", "space_group": "P4/mmm", "share_of_atoms": 0.727, "formation_energy_eV_per_atom": -0.748, "structure_is_from": "Alexandria"}, {"formula": "Mn3Pt5", "space_group": "Cmmm", "share_of_atoms": 0.182, "formation_energy_eV_per_atom": -0.642, "structure_is_by_analogy": true}, {"formula": "MnPt3", "space_group": "Pm-3m", "share_of_atoms": 0.091, "formation_energy_eV_per_atom": -0.515, "structure_is_from": "the Materials Project"}], "energy_above_that_mixture_meV_per_atom": 90}, "run_times": {"relaxation_and_ground_state": ["The learned potential PET-OMat, first guess at the structure, which DFT may not use (11 atoms): 10 s on 4 vCPUs (AMD EPYC).", "Our DFT code, r²SCAN single point (11 atoms, 72 k-points, spin-polarised): 90 s on 4 vCPUs (Intel Xeon).", "Our DFT code, r²SCAN single point, 18 runs (spin-polarised): from 14 s (11 atoms, 315 k-points, light settings) to 83 s (22 atoms, 300 k-points) on 16 vCPUs, summing to 11 min.", "Our DFT code, r²SCAN relaxation, 3 runs (spin-polarised): from 32 s (11 atoms, 240 k-points, 5 steps) to 2.1 min (22 atoms, 300 k-points, 3 steps) on 16 vCPUs (Intel Xeon), summing to 4.0 min.", "Our DFT code, r²SCAN single point with band energies (22 atoms, 300 k-points, bands at 232 k-points, spin-polarised): 4.9 min on 16 vCPUs (Intel Xeon).", "Our DFT code, r²SCAN single point with density of states (22 atoms, 54 k-points, 432-point k-mesh for the density of states, spin-polarised): 71 s on 16 vCPUs (Intel Xeon).", "Our DFT code, r²SCAN+SOC single point with density of states (22 atoms, 54 k-points, 432-point k-mesh for the density of states): 2.5 min on 16 vCPUs (Intel Xeon).", "Together these used 6.5 vCPU-hours."]}}